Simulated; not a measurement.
{"formula": "Si", "space_group": "Fd-3m", "property": "refractive index and optical absorption", "method": {"name": "r²SCAN by independent particles, moved to HSE06's gap, without excitons, local fields, phonons or spin–orbit coupling", "program": "dft", "known_error": "In our tests on 54 crystals with direct gaps over 1.2 eV, it missed the refractive index measured below the gap by 3% on average, while Abbe numbers were about a quarter too high, and absorption near the edge was often only half the measured."}, "notes": ["The onsets share the error of HSE06's gap. In our tests on 150 semiconductors to which it gave 1 to 4 eV, HSE06 missed the measured gap by 0.3 eV on average, and was up to about 1 eV too narrow in ionic ones.", "The remaining notes are on the crystal's structure and ground state.", "A crystal with this formula and space group has been made, but this one began from another, predicted structure, and needn't have the same arrangement of atoms.", "The gap in r²SCAN is typically 20 to 30% too narrow, by our tests."], "caution": "Some of these results are doubtful; see the notes after them.", "values": {"refractive_index_at_long_wavelengths": 3.03, "electronic_permittivity": 9.19, "refractive_index_at_589_nm": 3.39, "abbe_number": null, "onset_of_direct_absorption_at_1_per_μm_eV": 2.58, "onset_above_band_gap_eV": 0.59, "onset_of_direct_absorption_at_10_per_μm_eV": 3.01, "direct_absorption_at_589_nm_per_μm": 0.22, "efficiency_of_an_ideal_solar_cell_0.5_μm_thick_by_direct_absorption_percent": 11.4}, "measured": ["Measured on Si (diamond, Fd-3m): electronic permittivity 11.9 (298 K).", "Measured on Si (diamond, Fd-3m): electronic permittivity 11.6 (300 K).", "Measured on Si (cubic, Fd-3m): electronic permittivity 11.7.", "Measured on Si (diamond, Fd-3m): refractive index 3.4 (300 K)."], "structure": {"origin_choice": 2, "cell": {"a": 14.684}, "sites": [["Si", "8a", 0.125, 0.125, 0.125], ["Si", "32e", 0.217, 0.217, 0.217], ["Si", "96g", 0.0675, 0.0675, 0.3705]], "relaxed_in": "r²SCAN", "starting_structure": "a calculated one from the Open Quantum Materials Database"}, "ground_state": {"method": "r²SCAN", "program": "dft", "energy_above_hull_meV_per_atom": 82, "magnetic_order": "none"}, "notes_on_the_results": {"notes": ["Every transition is moved up by 0.45 eV, which makes the least direct gap 1.98 eV, as in HSE06. That is also its band gap.", "The transition across r²SCAN's least direct gap, at L, is forbidden or nearly so: its Kane energy 2|p|²/m is under 0.01 eV. The first transition at that point whose mean Kane energy is 1 eV or more lies 1.10 eV higher.", "Direct absorption that is under 1 per μm, but can still matter in a thick piece, begins at the least direct gap of 1.98 eV.", "Up to 9 eV, the mean ε₂, smoothed, has a peak of 31 at 4.9 eV.", "Light of 589 nm lies above the direct gap, so the index there is the real part of a complex one, which we haven't tested and which can change fast with the wavelength. The index rises by 0.3497 from 656 to 486 nm, for an Abbe number of 6.8, which doesn't count, since the crystal absorbs at or near those wavelengths.", "Sunlight (AM1.5G) offers 15.0 mA/cm² above the band gap of 1.98 eV, of which a film 500 nm thick on a mirror, with no reflection at its front, absorbs 7.5. With only the radiative loss of a perfect absorber with that gap, a film's efficiency would be 11.4%.", "The remaining notes are on the crystal's structure and ground state.", "Another structure of this formula, a measured one (COD 4104917) in space group Fd-3m too but with its atoms arranged differently, lies 82 meV per atom below the crystal."]}, "run_times": {"this_property": ["HSE06 single point with band energies (34 atoms, 16 k-points, bands at 2 k-points): 35 s on 16 vCPUs (AMD EPYC).", "r²SCAN single point with independent-particle optics, 2 runs (34 atoms, 3×3×3 k-mesh): 21 s (1 k-point for the optics, 57 empty bands) and 5.0 min (146 empty bands) on 4 vCPUs (AMD EPYC).", "Together these used 31 vCPU-minutes."]}}